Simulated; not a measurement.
{"formula": "MgNb2Ir3", "space_group": "P4/mmm", "property": "orbital make-up of the electronic states", "method": {"name": "r²SCAN, with Löwdin's projections of the states", "program": "our DFT code", "known_error": "In our tests on 61 crystals, our DFT code and VASP agreed within 0.05 eV on a centre and 1 point on a share nine times in ten, but another choice of orbitals often changes a share by 10 to 60% of itself, and typically moves a centre by 0.1 eV, or by 0.3 for an early metal's d and 0.7 for a metal's p."}, "notes": ["Our DFT code projects the states on free atoms' orbitals, made orthogonal by Löwdin's method, and our own script averages over energy, so counts and shares are approximate.", "A shell's centre is the mean energy of the middle 80% of its filled states, over all its element's atoms, and its marks are the means around their 10% and 90% points. Its count includes its share of the bonds, so a formally empty shell has one too.", "Energies are from the Fermi level, and states are counted down to −12 eV, or −17 for Nb 4d. A shell may have gaps between its marks, so its centre is a mean and needn't be a level. Weight in a distant band can pull a mark far out, and the centre too.", "Densities of states are of both spins, and are converged to about 5%, except beside narrow peaks and in dips. Those at the Fermi level are averaged over about 0.1 eV, so beside a steep edge they take in its tail.", "The rest of the states lies in shells that aren't named, such as most elements' outer s, or in no orbital, as between the atoms. Most metals' empty p shells aren't projected on, so their neighbours' counts and shares take in part of that weight.", "These states are calculated without spin–orbit coupling, which would split Ir 5d."], "structure": {"cell": {"a": 2.948, "c": 10.786}, "sites": [["Mg", "1a", 0, 0, 0], ["Nb", "2g", 0, 0, 0.324], ["Ir", "1d", 0.5, 0.5, 0.5], ["Ir", "2h", 0.5, 0.5, 0.1642]], "relaxed_in": "r²SCAN", "starting_structure": "a calculated one from the Alexandria database"}, "values": {"filled_shells": {"Nb 4d": {"electrons_per_atom": 4.1, "centre_eV": -3.05, "lower_mark_eV": -5.5, "upper_mark_eV": -0.4}, "Ir 5d": {"electrons_per_atom": 8.0, "centre_eV": -3.13, "lower_mark_eV": -5.1, "upper_mark_eV": -1.2}}, "states_at_the_fermi_level_per_eV_per_atom": 0.78, "mean_states_per_eV_per_atom_in_ranges_from_the_fermi_level": {"−1.5 to 0 eV": 0.7, "−0.3 to 0 eV": 0.75, "0 to 0.3 eV": 0.68, "0 to 1.5 eV": 0.56}, "shares_at_the_fermi_level_percent": {"Nb 4d": 54, "Ir 5d": 31, "the rest": 15}, "states_at_the_fermi_level_per_eV_per_atom_of_its_element": {"Nb 4d": 1.26, "Ir 5d": 0.49}}, "ground_state": {"method": "r²SCAN", "program": "our DFT code", "energy_above_hull_meV_per_atom": 36, "magnetic_order": "none"}, "notes_on_the_results": {"notes": ["Within 1.5 eV of the Fermi level the density of states, per eV and atom and averaged over about 0.1 eV, is highest (0.90) at the lower end of that range. Within 1.5 eV of the Fermi level it is lowest (0.38) at +0.90 eV."]}, "run_times": {"this_property": ["Our DFT code, r²SCAN single point with density of states (6 atoms, 576 k-points, 2,904-point k-mesh for the density of states): 31 s on 4 vCPUs (AMD EPYC)."]}}